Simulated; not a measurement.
{"formula": "Ag3Al7", "space_group": "P-1", "property": "Bader charges", "method": {"name": "r²SCAN, with Bader's analysis of the density", "program": "our DFT code", "known_error": "In our tests on over 100 crystals, our DFT code's and VASP's mean charges of an element differed by 0.01 e in the median, and by about 0.3 e at most, in perchlorates, where our DFT code's match a calculation with all the electrons."}, "notes": ["Sites are numbered by element in the order of the structure's list, and are given only where an element's atoms differ by 0.05 e or more.", "A Bader charge is not an oxidation state: in a salt it's usually smaller, and in an alloy it also counts how the atoms share the space.", "Our own script averages the atoms' charges, and gives any maximum of the density on a bond between two like atoms of a non-metal or metalloid to those atoms.", "Electrons between the atoms, as in an electride, count as an atom's unless the density has a maximum there."], "structure": {"cell": {"a": 4.895, "b": 4.983, "c": 7.458, "alpha": 108.86, "beta": 101.75, "gamma": 99.57}, "sites": [["Ag", "1a", 0, 0, 0], ["Ag", "2i", 0.3098, 0.6131, 0.1099], ["Al", "1f", 0.5, 0, 0.5], ["Al", "2i", 0.0971, 0.1913, 0.6985], ["Al", "2i", 0.1981, 0.4055, 0.4027], ["Al", "2i", 0.3982, 0.79, 0.7988]], "relaxed_in": "r²SCAN", "starting_structure": "a calculated one from the Alexandria database"}, "values": {"mean_charges_e": {"Ag": -0.79, "Al": 0.34}, "charges_of_unlike_sites_e": {"Al1": 0.27, "Al2": 0.39, "Al3": 0.22, "Al4": 0.43}, "mean_basin_volumes_Å3": {"Ag": 20.2, "Al": 14.6}}, "ground_state": {"method": "r²SCAN", "program": "our DFT code", "energy_above_hull_meV_per_atom": 37, "magnetic_order": "none"}, "run_times": {"this_property": ["Our DFT code, r²SCAN single point with Bader charges (10 atoms, 600 k-points): 16 s on 16 vCPUs (AMD EPYC)."]}}